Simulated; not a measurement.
{"material": "amorphous Hf₅₈Ge₃₀Si₁₂ oxide", "nominal_atomic_percent": {"Ge": 10.0, "Hf": 19.33, "O": 66.67, "Si": 4.0}, "how_its_cells_were_made": "The learned potential PET-MAD-S 1.6 cooled 6 melts of about 100 atoms (starting temperature 3800 to 4400 K) at 83 to 98 K/ps, with its pressure corrected to DFT's, to 45% of their starting temperature, and then to 300 K in a few ps. VASP, in r²SCAN+rVV10 without spin, then relaxed each glass's atoms and volume at 0 K. Springs kept the hot anions from pairing. So fast a quench leaves more disorder than a real glass has, and the composition may really crystallise or unmix.", "cell": "Number 1 of 6. One cell's values scatter about the glass's.", "atoms_in_the_cell": {"Ge": 10, "Hf": 19, "O": 66, "Si": 4}, "structure": {"method": "A learned potential's quench, last relaxed in r²SCAN+rVV10 by our DFT code.", "cubic_cell_side_angstrom": 10.859, "positions_angstrom": {"Ge": [[9.52, 7.0, 2.47], [2.59, 0.84, 9.38], [5.33, 5.17, 3.94], [7.99, 0.42, 4.56], [10.59, 10.13, 5.87], [7.17, 0.81, 9.75], [9.64, 7.82, 7.71], [5.28, 1.32, 7.73], [10.02, 3.0, 3.85], [4.64, 4.28, 0.74]], "Hf": [[8.44, 4.67, 9.18], [2.59, 0.39, 6.37], [2.4, 8.88, 4.19], [10.43, 10.42, 9.88], [7.04, 3.21, 5.63], [3.04, 9.41, 0.93], [4.92, 0.19, 4.09], [2.45, 2.35, 3.45], [0.42, 7.23, 10.66], [7.75, 4.09, 1.84], [3.34, 3.99, 6.68], [2.26, 5.91, 2.34], [0.32, 0.11, 2.52], [0.66, 4.99, 8.28], [0.15, 6.22, 5.26], [4.79, 1.43, 1.04], [6.57, 9.39, 6.81], [3.4, 6.24, 9.27], [8.0, 9.91, 1.34]], "O": [[5.9, 7.57, 6.54], [1.18, 9.17, 10.71], [8.11, 8.52, 7.57], [10.73, 8.47, 6.49], [10.01, 0.0, 0.9], [6.0, 3.21, 1.11], [6.6, 3.98, 3.62], [6.47, 8.83, 2.14], [0.35, 9.85, 4.27], [6.96, 0.58, 7.81], [4.42, 1.97, 3.04], [2.67, 2.41, 5.56], [0.39, 1.78, 3.88], [10.01, 6.15, 7.15], [7.72, 4.8, 0.02], [4.64, 5.39, 7.6], [8.2, 10.23, 10.11], [10.24, 4.56, 4.57], [6.7, 9.98, 4.8], [2.89, 0.21, 4.33], [2.74, 10.19, 8.38], [4.75, 0.23, 6.32], [3.35, 1.76, 8.04], [0.64, 0.55, 6.59], [1.38, 6.72, 8.93], [8.23, 2.3, 9.66], [9.28, 8.27, 1.27], [4.86, 5.5, 10.43], [3.54, 0.27, 10.71], [9.67, 0.66, 8.32], [3.95, 4.73, 4.91], [5.32, 9.62, 8.42], [2.24, 6.29, 0.35], [1.77, 4.12, 2.86], [3.78, 8.37, 10.2], [10.26, 3.39, 8.58], [5.38, 2.85, 6.8], [0.96, 1.06, 9.76], [8.26, 5.85, 2.45], [10.07, 5.72, 9.76], [1.78, 6.9, 4.12], [0.22, 6.44, 1.77], [4.45, 10.5, 2.07], [1.88, 1.11, 1.95], [4.28, 5.08, 2.32], [2.54, 4.39, 8.64], [9.36, 3.05, 2.24], [10.16, 8.43, 9.26], [6.71, 0.63, 0.73], [6.47, 5.15, 5.73], [9.82, 7.34, 4.14], [2.33, 9.29, 6.04], [5.82, 6.79, 3.63], [3.79, 7.81, 2.13], [1.48, 5.01, 6.4], [8.24, 3.07, 7.28], [4.5, 8.97, 4.18], [5.51, 1.55, 9.53], [8.9, 10.55, 5.88], [1.6, 9.34, 2.33], [7.22, 5.8, 8.15], [6.51, 1.49, 4.61], [8.72, 0.02, 3.01], [3.58, 7.65, 7.86], [8.76, 2.22, 4.82], [3.53, 2.96, 0.47]], "Si": [[3.87, 8.98, 8.67], [9.2, 2.17, 8.29], [6.04, 6.06, 7.05], [5.24, 8.12, 2.94]]}}, "density": {"method": "The volume that VASP's r²SCAN+rVV10 gave after the learned potential's quench.", "known_error": "It was 4% from the measured density (root mean square) in 45 oxide glasses and dense films.", "g_per_cm3": 6.86}, "thermal_conductivity": {"method": "Calculated by the harmonic theory of Allen and Feldman, in r²SCAN+rVV10 without spin, by our plane-wave PAW DFT code. That relaxed the cell's atoms again at its volume, to 0.003 eV/Å, and found its force constants by perturbation theory, at 500 eV and Γ. They were interpolated to 4×4×4 wavevectors, with the long-ranged forces of the Born charges. A mode's diffusivity sums its couplings to the others by the heat flux, and we gave that sum's delta function a Gaussian's standard deviation of 1.2 meV, which is four spacings of the lower half of the modes. The modes have Bose–Einstein statistics, and the structure is frozen at every temperature. Anharmonicity, the long free paths of sound waves, any electrons' heat and a film's interfaces are left out.", "known_error": "It usually reads low, and it failed its check on films. For about 55 bulk oxide glasses at room temperature, it gave a median 0.8 of the measured value, and 0.65 to 1.1 for eight in ten. About a quarter of those were measured as diffusivities, which we multiplied by our own heat capacities. For 19 oxide and nitride films the median was 0.8 too, but that range was 0.5 to 1.6, and it predicted the changes between one laboratory's films no better than assuming none. In–Zn and In–Ga–Zn oxides read 0.45 to 0.75, and no oxide of Hf or Zr could be checked. Other temperatures are nearly unchecked, and the cold values can be much lower still, as Si₃N₄'s was at 100 K.", "at_300_k_w_per_m_k": 0.646, "along_x_y_and_z_at_300_k_w_per_m_k": [0.658, 0.632, 0.65], "by_temperature_w_per_m_k": {"100 K": 0.337, "150 K": 0.452, "200 K": 0.537, "250 K": 0.6, "300 K": 0.646, "400 K": 0.707, "500 K": 0.742, "600 K": 0.763}}, "dielectric_response": {"method": "Perturbation theory in r²SCAN+rVV10 by our DFT code, on a shifted 2×2×2 mesh, with the ions' part from the harmonic modes at Γ. One soft mode can dominate that part in a cell.", "known_error": "These weren't themselves checked against measurements. In 356 oxide cells both constants were a median 2% above those of a method in VASP, whose static constant erred by about 25% against measured oxides. That one was 1.6 to 1.8 times too high for five of nine films with much La or Zr, and only 0.4 to 0.6 of the four highest measured constants, those of Nb₂O₅, SrTa₂O₆, LaLuO₃ and a bismuth borate.", "electronic_dielectric_constant": 3.62, "static_dielectric_constant": 12.4, "mean_born_charges_e": {"Ge": 3.64, "Hf": 4.76, "O": -2.14, "Si": 3.63}}, "run_times": ["r²SCAN+rVV10 relaxation, perturbation theory with a field and Allen–Feldman sums in our DFT code (99 atoms): 534 s on 16 vCPUs (AMD EPYC)."]}